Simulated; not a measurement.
{"formula": "MnFe2O4", "space_group": "Fd-3m", "property": "relaxed structure and ground state", "method": {"name": "PBE0", "program": "dft", "in_general": "The crystal is relaxed with density functional theory in a plane-wave PAW code, using PBE0, a hybrid functional with a quarter of exact exchange, with spin. DFT starts from a learned potential's guess (PET-MAD or PET-OMat) where that lies near the starting structure, and from the starting structure too where the guess goes far. A few collinear magnetic orders are tried wherever a moment survives, and the relaxation keeps the starting symmetry unless such an order lowers it. All this is at 0 K, for perfectly ordered crystals, without zero-point energy, spin–orbit coupling, a Hubbard U or long-range dispersion forces. Here r²SCAN relaxes each crystal first and searches its magnetic orders. PBE0 then relaxes it again on a coarser k-mesh, and its energy is corrected to the usual mesh by the change that r²SCAN shows between the two. In HSE06, where we tested it, that leaves an error of about 2 meV per atom in an insulator, and up to 20 in a metal. Where both functionals give a crystal no moments and a gap of over 0.15 eV, and r²SCAN shows that the coarser mesh displaces its structure, that is corrected in the same way.", "caveats": ["It is calculated as a normal spinel, with all the Mn on the tetrahedral sites. Real samples are partly inverted."]}, "caution": "Some of these results are doubtful; see the notes after them.", "structure": {"origin_choice": 2, "cell": {"a": 8.508}, "sites": [["Mn", "8a", 0.125, 0.125, 0.125], ["Fe", "16d", 0.5, 0.5, 0.5], ["O", "32e", 0.2616, 0.2616, 0.2616]], "relaxed_in": "PBE0", "starting_structure": "a measured one from the Crystallography Open Database", "before_relaxation": {"space_group": "Fd-3m", "origin_choice": 2, "cell": {"a": 8.498}, "sites": [["Mn", "8a", 0.125, 0.125, 0.125], ["Fe", "16d", 0.5, 0.5, 0.5], ["O", "32e", 0.2639, 0.2639, 0.2639]]}}, "values": {"volume_Å3_per_atom": 11.0, "density_g_per_cm3": 4.98, "formation_energy_eV_per_atom": -1.862, "band_gap_eV": 2.37, "least_direct_gap_eV": 2.37, "magnetic_order": "ferrimagnetic", "net_spin_moment_μB_per_formula_unit": 5.0, "largest_atomic_spin_moment_μB": 4.03}, "measured": ["The calculation began from the structure of COD 1528316 (Antic et al., The Journal of Physical Chemistry B, 2004)."], "notes_on_the_results": {"notes": ["Relaxed MnFe₂O₄: space group Fd-3m, 14 atoms in the primitive cell, 11.00 Å³ per atom, 4.98 g/cm³", "Neighbours: Mn has 4 O at 2.01 Å [MnO₄ tetrahedron]. Fe has 6 O at 2.03 Å [FeO₆ octahedron, angles 84 to 96°]. O has 1 Mn at 2.01 Å and 3 Fe at 2.03 Å. The shortest Fe–Fe distance is 3.01 Å, Mn–Fe 3.53 Å and Mn–Mn 3.68 Å.", "Formation energy: −1.862 eV per atom, from antiferromagnetic δ-Mn (space group Im-3m, not its usual form), ferromagnetic bcc Fe (space group Im-3m) and O₂ molecules.", "Magnetism: ferrimagnetic, with a net moment of 5.00 μB per formula unit (μ₀M = 0.757 T). Spins are parallel out to 3.01 Å, and opposed in all of the Fe–Mn pairs at 3.53 Å and in none of the Mn–Mn pairs at 3.68 Å. The moments within atomic spheres, whose radii are about 0.4 of each atom's shortest bond and so grow with it, are Mn −3.96, Fe 4.03, O 0.26 μB. r²SCAN searched the magnetic orders from ten collinear starts. PBE0 ran two states with opposed spins, and the lowest was then relaxed in it, as were parallel spins. In PBE0 it lies 161 meV per Mn or Fe atom below them. In r²SCAN itself, the best order with opposed spins lies 288 meV per Mn or Fe atom below parallel spins.", "r²SCAN had relaxed the crystal to 10.81 Å³ per atom.", "The first relaxation, in r²SCAN, ended with no gap, so PBE0 was also started from the starting structure. That start ended within 4 meV per atom of the first, which is too near to rank them on these k-meshes. The first one's result is given.", "Band gap (PBE0): 2.37 eV, direct, at Γ. Both edges belong to the minority spin. On this structure r²SCAN's gap is 0.17 eV, and direct."]}, "run_times": {"this_calculation": ["r²SCAN single point, 36 runs (spin-polarised): from 9 s (14 atoms, 4×4×4 k-mesh) to 50 s (14 atoms, 5×5×5 k-mesh, light settings) on 4 vCPUs, summing to 14 min.", "r²SCAN single point, 3 runs (28 atoms, 64 k-points, spin-polarised, light settings): 26 to 77 s each on 16 vCPUs, summing to 2.7 min.", "r²SCAN relaxation, 3 runs (14 atoms, spin-polarised): from 19 s (6×6×6 k-mesh, 4 steps) to 41 s (5×5×5 k-mesh, 7 steps) on 16 vCPUs (Intel Xeon), summing to 89 s.", "r²SCAN+U single point, 13 runs (spin-polarised): from 6 s (14 atoms, 4×4×4 k-mesh, light settings) to 25 s (28 atoms, 32 k-points, light settings) on 4 vCPUs, summing to 3.0 min.", "r²SCAN+U single point (28 atoms, 32 k-points, spin-polarised, light settings): 24 s on 16 vCPUs (Intel Xeon).", "PBE0 single point, 11 runs (14 atoms, 4×4×4 k-mesh, spin-polarised): 32 s to 3.5 min each on 16 vCPUs, summing to 19 min.", "PBEsol+U single point, 5 runs (14 atoms, 16 k-points, spin-polarised): 3 to 5 s each on 4 vCPUs (Intel Xeon), summing to 20 s.", "PBE0 relaxation, 5 runs (14 atoms, 4×4×4 k-mesh, spin-polarised): from 2.1 min to 6.4 min (both of those: 5 steps) on 16 vCPUs, summing to 22 min.", "r²SCAN single point with band energies (14 atoms, 8×8×8 k-mesh, bands at 47 k-points, spin-polarised): 36 s on 16 vCPUs (Intel Xeon).", "r²SCAN single point with band energies (14 atoms, 8×8×8 k-mesh, bands at 2 k-points, spin-polarised): 30 s on 4 vCPUs (Intel Xeon).", "Together these used 13 vCPU-hours."]}}